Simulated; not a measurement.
{"property": "migration barrier of a dopant or an impurity", "host": "ZnTe", "host_structure": "zinc-blende", "guest": "Ge", "defect": "interstitial Ge", "charge": 2, "unpaired_electrons": 0, "choice_of_charge": "A rough first look in r²SCAN tried the charges +4, +2 and 0. This one was taken as the lowest of those over part of the gap. It needn't be the stable one at a given Fermi level.", "definition": "The highest point of the lowest path that was found on which the guest can travel without end in at least one direction, counted from the defect's lowest form (a form is a relaxed local minimum), at a fixed charge and spin. As for diffusion in equilibrium, the path needn't pass through that form, though a guest that starts there has to get out of it first. The guest may take a host atom's site while that atom stays beside it (within 3.3 Å for the lowest form, unless the path has a lower one, and about 4.7 Å on the way, or 0.3 Å more in the larger cell). It leaves out the energy to form the defect, and any trapping at others.", "method": "Plane-wave PAW DFT in our DFT code, on the host's r²SCAN lattice, with the supercell fixed and all atoms free. Forms were relaxed from many starts and joined by climbing-image elastic bands, in r²SCAN at 420 eV, in 64 sites with 2×2×2 k-points. The search then went on from its low forms and hops in 128 sites with one mean-value k-point. In all it took 76 relaxations and 55 bands in r²SCAN. r²SCAN's barrier is from single points on the deciding structures, at 520 eV with 2×2×2 k-points. HSE06's adds to each of those the change from r²SCAN to HSE06 in the 64-site cell, where both relaxed the forms and the bands. HSE06 had no search of its own. The barrier has no spin polarisation. Single points at 420 eV, with the searches' k-points, then tested the lowest form and the highest saddle against r²SCAN's triplet and, if that lay under 2.5 eV above, against a start with opposite spins. Warnings about magnetism can come from those. A charged cell has a uniform background, and no correction, which would nearly cancel in a barrier. There is no zero-point, thermal, spin–orbit or added dispersion term.", "known_errors": "Against measured barriers of interstitials, r²SCAN missed 13 in covalent semiconductors, mostly silicon, by 0.11 eV on average (at worst 0.75 too low); 5 of H, Li and He in TiO₂, SnO₂ and In₂O₃ by 0.42 eV on average (at worst 1.15 too low); and 10 loosely measured ones, most in nitrides, by 0.43 eV on average (at worst 1.15 too low). HSE06 did about as well. None was of a halogen or in HfO₂, ZrO₂ or Al₂O₃, and a measured barrier can include trapping or be along a harder direction. The search can miss a lower form or path. A second one, with other random starts and twice the effort, moved 3 of 97 barriers by over 0.1 eV. VASP, on the same structures, came within 0.02 eV of 18 r²SCAN barriers of closed-shell defects in hosts with a gap, on average, and 0.11 at worst.", "migration_barrier_eV": {"r2SCAN": 1.29, "HSE06": 1.38}, "r2SCAN_barrier_is_for_travel": "in all three dimensions", "directions": {"about": "These are r²SCAN's as relaxed, and those by extent count from form A. Directions and planes are in the conventional cell, and stand for their equivalents, which together may span more dimensions than one path does. All but the lowest had a lighter search, and so are upper bounds.", "r2SCAN_barriers_by_extent_of_travel_eV": {"in all three dimensions": 1.23}}, "path": {"about": "Structures and energies here are r²SCAN's as relaxed, before the final single points, and energies count from form A. A letter stands for all of a form's copies by symmetry, and a hop may be taken either way. Up to five of the lowest forms are listed, with those on the path. Other atoms than those named may lie well off their sites.", "forms": {"A": {"r2SCAN_energy_eV": 0.0, "is": "Ge between the sites. Nearest to the guest are 4 Zn at 2.83 to 2.85 Å and 6 Te at 3.07 to 3.09 Å."}, "B": {"r2SCAN_energy_eV": 0.38, "is": "Ge between the sites. Nearest to the guest are 4 Te at 2.77 to 2.78 Å and 6 Zn at 3.19 to 3.20 Å."}, "C": {"r2SCAN_energy_eV": 0.88, "is": "Ge on a site of Zn, with a displaced Zn atom 3.2 Å from it. Nearest to the guest are 4 Te at 2.78 to 2.95 Å and 1 Zn at 3.17 Å."}, "D": {"r2SCAN_energy_eV": 0.9, "is": "Ge between the sites, with a displaced Zn atom 2.4 Å from it. Nearest to the guest are 1 Zn at 2.40 Å and 3 Te at 2.66 Å."}, "E": {"r2SCAN_energy_eV": 1.23, "is": "Ge on a site of Zn, with a displaced Zn atom 2.6 Å from it. Nearest to the guest are 1 Zn at 2.56 Å and 3 Te at 2.72 to 2.73 Å."}}, "hops": [{"hop": 1, "between": ["B", "A"], "largest_moves": "Ge by 2.6 Å", "r2SCAN_energies_along_it_eV": [0.38, 0.44, 0.79, 1.23, 0.87, 0.29, 0.06, 0.0], "is_the_highest": true}], "a_sequence_of_hops_that_repeats": [1, 1], "at_the_highest_saddle": "Nearest to the guest are 3 Te at 2.74 to 2.76 Å and 3 Zn at 2.81 to 2.82 Å.", "in_HSE06": "Its value is from another path than this one, which comes close in r²SCAN."}, "r2SCAN_as_relaxed_by_sites_in_the_supercell_eV": {"64": 1.29, "128": 1.23, "64, for the larger cell's form and saddle": 1.29}, "structures": {"about": "The cells are the host's r²SCAN ones. The atoms are those within 4.5 Å of the guest, in Å from it, as r²SCAN relaxed them. The saddle needn't lie beside the lowest form.", "space_group": "F-43m (216)", "conventional_cell_ang": [[6.114, 0.0, 0.0], [0.0, 6.114, 0.0], [0.0, 0.0, 6.114]], "supercell_ang": [[0.0, 12.227, 12.227], [12.227, 0.0, 12.227], [12.227, 12.227, 0.0]], "lowest_form": ["Ge 0.00 0.00 0.00", "Zn -1.61 -1.65 -1.63", "Zn -1.61 1.63 1.65", "Zn 1.66 1.63 -1.63", "Zn 1.65 -1.65 1.64", "Te -3.07 -0.01 0.01", "Te 0.01 3.07 0.01", "Te 0.01 -0.01 -3.07", "Te 0.01 -3.09 0.01", "Te 0.01 -0.01 3.09", "Te 3.09 -0.01 0.01"], "highest_saddle": ["Ge 0.00 0.00 0.00", "Te -2.36 -0.98 0.98", "Te 0.99 2.38 1.00", "Te 0.98 -1.00 -2.38", "Zn -0.69 0.75 2.62", "Zn -0.69 -2.62 -0.75", "Zn 2.63 0.72 -0.72", "Te -2.09 2.11 -2.11", "Zn -3.77 0.65 -0.65", "Zn -0.63 3.79 -0.64", "Zn -0.63 0.64 -3.79", "Te 0.88 -0.88 3.94", "Te 0.88 -3.94 0.87", "Te 3.95 -0.88 0.87", "Zn 2.41 -2.40 2.40"]}, "warnings_in_any_run_including_those_set_aside": {"cutoff_below_recommended": "The cutoff of 420 eV is below the recommended 500 eV.", "neb_end_point": "The first end point is at least 0.333 eV higher than another geometry on the same side of the energy maximum, so the barrier from this end point is underestimated.", "lost_moment": "An atom or the cell lost its initial magnetic moment."}, "run_times": ["a first look at one charge, with several r²SCAN relaxations side by side, in our DFT code (65 atoms): 805 s on 16 vCPUs (AMD EPYC).", "a stretch of the search, which is many r²SCAN relaxations and elastic bands, in our DFT code, 7 runs (65 to 129 atoms): 1,527 to 7,462 s each on 16 vCPUs (AMD EPYC).", "r²SCAN single point, in our DFT code, 2 runs (65 atoms): 92 to 98 s each on 16 vCPUs (AMD EPYC).", "r²SCAN single point, at the higher cutoff and on the finer mesh, in our DFT code, 4 runs (129 atoms): 226 to 335 s each on 16 vCPUs (AMD EPYC).", "relaxations in r²SCAN and then in HSE06, in our DFT code (65 atoms): 391 s on 16 vCPUs (AMD EPYC).", "elastic bands in r²SCAN and then in HSE06, with their ends' relaxations, in our DFT code, 3 runs (65 atoms): 667 to 1,082 s each on 32 vCPUs (AMD EPYC).", "HSE06 single point, in our DFT code (65 atoms): 291 s on 16 vCPUs (AMD EPYC).", "r²SCAN single points that test a closed shell against spin-polarised states, in our DFT code (129 atoms): 624 s on 16 vCPUs (AMD EPYC).", "r²SCAN and HSE06 single points that test a closed shell against spin-polarised states, in our DFT code, 2 runs (65 atoms): 2,179 to 2,273 s each on 16 vCPUs (AMD EPYC)."]}